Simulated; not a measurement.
{"formula": "NiO", "space_group": "Fm-3m", "property": "relaxed structure and ground state", "method": {"name": "PBE+U (U = 6.2 eV on Ni)", "program": "dft", "in_general": "The crystal is relaxed with density functional theory in a plane-wave PAW code, using PBE+U, with spin. That is PBE, a GGA functional, with Dudarev's U of 2.4 eV on V, 2.8 eV on Cr, 3.9 eV on Mn, 3.5 eV on Fe, 3.32 eV on Co, 6.2 eV on Ni, 4.38 eV on Mo and 6.2 eV on W. DFT starts from a learned potential's guess (PET-MAD or PET-OMat) where that lies near the starting structure, and from the starting structure too where the guess goes far. A few collinear magnetic orders are tried wherever a moment survives, and the relaxation keeps the starting symmetry unless such an order, or an order of the orbitals, lowers it. All this is at 0 K, for perfectly ordered crystals, without zero-point energy, spin–orbit coupling or long-range dispersion forces. Each U acts on the metal's d orbitals, made orthogonal to its neighbours' orbitals. The values are those that Wang et al. use (2021, Sci. Rep. 11, 15496), but we refitted V's, Cr's and Fe's to measured enthalpies, since theirs act on other orbitals and are too strong on these. With a U the d electrons can settle in several states, so the DFT code searches for the lowest within the cell. Where its orbitals have less symmetry than the crystal, the atoms are free to follow.", "caveats": ["The reference energies of O₂, F₂, Cl₂ and each metal with a U, and most values of U, were fitted to measured formation enthalpies, which may have included this crystal's."]}, "values": {"volume_Å3_per_atom": 9.6, "density_g_per_cm3": 6.46, "formation_energy_eV_per_atom": -1.183, "band_gap_eV": 2.77, "least_direct_gap_eV": 3.48, "magnetic_order": "antiferromagnetic", "net_spin_moment_μB_per_formula_unit": 0.0, "largest_atomic_spin_moment_μB": 1.69}, "structure": {"cell": {"a": 4.251}, "sites": [["Ni", "4a", 0, 0, 0], ["O", "4b", 0.5, 0.5, 0.5]], "relaxed_in": "PBE+U (U = 6.2 eV on Ni)", "starting_structure": "a measured one from the Crystallography Open Database", "before_relaxation": {"space_group": "Fm-3m", "cell": {"a": 4.177}, "sites": [["Ni", "4a", 0, 0, 0], ["O", "4b", 0.5, 0.5, 0.5]]}}, "measured": ["Measured at an unlisted temperature: a = 4.177 Å (Malingowski et al., Inorganic Chemistry, 2012; COD 4329325). The relaxed volume is 5.4% larger."], "notes_on_the_results": {"notes": ["Relaxed NiO: space group Fm-3m, 2 atoms in the primitive cell, 9.60 Å³ per atom, 6.46 g/cm³", "Neighbours: Ni has 6 O at 2.13 Å [NiO₆ octahedron]. O has 6 Ni at 2.13 Å. The shortest Ni–Ni distance is 3.01 Å.", "Formation energy: −1.183 eV per atom, from Ni's fitted energy and O₂'s fitted energy.", "Magnetism: antiferromagnetic, with no net moment. Spins are opposed in half of the Ni–Ni pairs at 3.01 Å and in all at 4.25 Å. The spins form alternating (111) layers, 2.5 Å apart. The pairs that O bridges at over 140° are Ni–O–Ni at 4.25 Å (180°), all opposed. The moments within atomic spheres, whose radii are about 0.4 of each atom's shortest bond and so grow with it, are Ni ±1.69 μB.", "This is the lowest state found from seven collinear starts. On the structure relaxed from parallel spins, rougher runs with fewer k-points give the states these energies in meV per Ni, by the share of Ni–Ni pairs that are opposed: this order (half at 3.02 Å and all at 4.27 Å), −82; 1/4 at 3.02 Å and half at 4.27 Å, −45; 1/3 at 3.02 Å and 1/3 at 4.27 Å, −29; 2/3 at 3.02 Å and 1/3 at 4.27 Å, −25; parallel, 0. With each relaxed and with the full k-points, this state lies 84 meV per Ni below parallel spins. The list leaves out further states, from +8.7 up.", "Occupations of the d shells' natural orbitals, out of 1 for each spin, with U = 6.2 eV on Ni: Ni, majority 1.00 × 5 and minority 1.00 × 3, 0.14 × 2.", "Band gap (PBE+U): 2.77 eV, indirect. The least direct gap is 3.48 eV. That is in the zone of the magnetic cell, which is twice as large as the crystal's primitive cell and folds its bands."]}, "run_times": {"this_calculation": ["PBE+U single point, 12 runs: from 1 s (2 atoms, 7×7×7 k-mesh, light settings) to 13 s (4 atoms, 864 k-points, spin-polarised) on 4 vCPUs (Intel Xeon), summing to 53 s.", "PBE+U relaxation, 2 runs (spin-polarised): 5 s (2 atoms, 8×8×8 k-mesh, 7 steps) and 15 s (4 atoms, 256 k-points, 4 steps) on 4 vCPUs (Intel Xeon).", "PBE+U single point with band energies, 5 runs (4 atoms, 864 k-points, spin-polarised): from 4 s (bands at 13 k-points) to 14 s (bands at 15 k-points) on 4 vCPUs (Intel Xeon), summing to 41 s.", "Together these used 7.6 vCPU-minutes."]}}